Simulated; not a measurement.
{"formula": "Pb3Sn4S8", "space_group": "C2/m", "property": "Mössbauer parameters", "of": {"nucleus": "119Sn"}, "method": {"name": "r²SCAN+rVV10", "program": "dft", "known_error": "These runs use's own PAW data, which differ from the ground state's."}, "notes": ["The parameters are for atoms at rest. Velocities are for the γ ray of 23.87 keV. The splitting has the sign of eQVzz, for the excited level's tabulated quadrupole moment Q of −132 mb (Stone, IAEA, INDC(NDS)-0833, 2021). A site's number counts its element's sites in the structure's order.", "The isomer shift is against CaSnO₃ or SnO₂, from the density at the nucleus by a straight line that is fitted to the measured shifts of 27 sites. How well it ranks similar crystals hasn't been tested.", "Spin–orbit coupling is left out, which can move the gradients at and beside Pb and Sn. In our tests it moved some heavy elements' by next to nothing, and Bi's in Bi₂Se₃ by over half.", "Where the asymmetry is near 1, the signs and Vzz's axis say little."], "caution": "The crystal's structure or ground state is in some doubt; see the notes after the results.", "structure": {"cell": {"a": 11.651, "b": 11.649, "c": 8.205, "beta": 134.77}, "sites": [["Pb", "2a", 0, 0, 0], ["Pb", "4f", 0.25, 0.25, 0.5], ["Sn", "2b", 0, 0.5, 0], ["Sn", "2d", 0, 0.5, 0.5], ["Sn", "4e", 0.25, 0.25, 0], ["S", "4g", 0, 0.2529, 0], ["S", "4h", 0, 0.2761, 0.5], ["S", "4i", 0.2774, 0, 0.0501], ["S", "4i", 0.2798, 0, 0.5048]], "relaxed_in": "r²SCAN+rVV10", "starting_structure": "a calculated one from the Alexandria database"}, "values": {"sites": {"Sn1": {"isomer_shift_mm_per_s": 3.94, "quadrupole_splitting_mm_per_s": -0.24, "Vzz_1e21_V_per_m2": 2.85, "asymmetry": 0.15, "Vzz_axis": "at 90° to its shortest bond (to S)"}, "Sn2": {"isomer_shift_mm_per_s": 1.11, "quadrupole_splitting_mm_per_s": 0.13, "Vzz_1e21_V_per_m2": -1.36, "asymmetry": 0.9, "Vzz_axis": "along a (towards a neighbouring S)"}, "Sn3": {"isomer_shift_mm_per_s": 3.88, "quadrupole_splitting_mm_per_s": -0.25, "Vzz_1e21_V_per_m2": 3.02, "asymmetry": 0.07, "Vzz_axis": "at 88° to its shortest bond (to S)"}}, "mean_isomer_shift_mm_per_s": 3.2}, "ground_state": {"method": "r²SCAN+rVV10", "program": "dft", "energy_above_hull_meV_per_atom": 76, "magnetic_order": "none"}, "notes_on_the_results": {"notes": ["By Löwdin's projections in the DFT code, Sn1's valence shell holds 1.90 s and 1.60 p electrons, of which the p orbital along the axis of Vzz holds 0.51 electrons, and the two across it 0.54 each on average; Sn2's valence shell holds 1.19 s and 1.95 p electrons, of which the p orbital along the axis of Vzz holds 0.65 electrons, and the two across it 0.65 each on average; Sn3's valence shell holds 1.90 s and 1.62 p electrons, of which the p orbital along the axis of Vzz holds 0.52 electrons, and the two across it 0.55 each on average. These counts move charge from anions to cations, so they compare only between sites with like neighbours, and to about 0.03 electron. In our tests an imbalance of under 0.2 electron followed the gradient poorly. In a few test crystals an s electron was worth about +3.6 mm/s of shift, and a p electron −0.4.", "The remaining notes are on the crystal's structure and ground state.", "The ground state's bands, in r²SCAN+rVV10, touch or overlap only slightly, and that functional can close a real gap."]}, "run_times": {"this_property": ["r²SCAN+rVV10 single point with electric field gradients (15 atoms, 8×8×8 k-mesh): 1.7 min on 4 vCPUs (Intel Xeon).", "r²SCAN+rVV10 single point with electric field gradients on a coarser k-mesh as a check (15 atoms, 6×6×6 k-mesh): 46 s on 4 vCPUs (Intel Xeon).", "r²SCAN+rVV10 single point (15 atoms, 5×5×5 k-mesh): 19 s on 16 vCPUs (Intel Xeon).", "Together these used 15 vCPU-minutes."]}}